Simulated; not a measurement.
{"formula": "BiVO4", "space_group": "I4_1/a", "property": "relaxed structure and ground state", "method": {"name": "vdW-DF-cx", "program": "VASP 6.6.1", "in_general": "The crystal is relaxed with density functional theory in VASP, a plane-wave PAW code, using vdW-DF-cx, a nonlocal van der Waals functional, with spin. DFT starts from a learned potential's guess (PET-MAD or PET-OMat) where that lies near the starting structure, and from the starting structure too where the guess goes far. A few collinear magnetic orders are tried wherever a moment survives, and the relaxation keeps the starting symmetry unless such an order lowers it. All this is at 0 K, for perfectly ordered crystals, without zero-point energy, spin–orbit coupling or a Hubbard U. VASP gives the energies, forces and stresses, and our own optimiser moves the atoms and the cell, with the stress corrected for the finite cutoff.", "caveats": ["Spin–orbit coupling, which is left out, may narrow this gap. In our tests on 266 insulators with bismuth, pooled over methods from PBE and r²SCAN to hybrids and G₀W₀, it took 0.45 eV off the gap in the median, and up to 1.7."]}, "structure": {"origin_choice": 2, "cell": {"a": 5.118, "c": 11.609}, "sites": [["Bi", "4a", 0, 0.25, 0.125], ["V", "4b", 0, 0.25, 0.625], ["O", "16f", 0.1399, -0.0006, 0.2957]], "relaxed_in": "vdW-DF-cx", "starting_structure": "a calculated one from the Materials Project", "before_relaxation": {"space_group": "I4_1/a", "origin_choice": 2, "cell": {"a": 5.122, "c": 11.592}, "sites": [["Bi", "4a", 0, 0.25, 0.125], ["V", "4b", 0, 0.25, 0.625], ["O", "16f", 0.141, 0, 0.2959]]}}, "values": {"volume_Å3_per_atom": 12.67, "density_g_per_cm3": 7.07, "formation_energy_eV_per_atom": -2.058, "band_gap_eV": 2.11, "least_direct_gap_eV": 2.18, "magnetic_order": "none"}, "measured": ["Measured at 295 K, in space group C2/c: a = 7.247 Å, b = 11.697 Å, c = 5.090 Å and β = 134.22° (Sleight et al., Materials Research Bulletin, 1979; COD 9013437). The relaxed volume is 1.7% smaller. The relaxed crystal is more symmetric than the measured one: its cell's shape differs by strains of up to 1.2%, and its atoms are displaced by up to 0.10 Å."], "notes_on_the_results": {"notes": ["Relaxed BiVO₄: space group I4_1/a, 12 atoms in the primitive cell, 12.67 Å³ per atom, 7.07 g/cm³", "Neighbours: Bi has 8 O (4 at 2.43 and 4 at 2.47 Å) [BiO₈ triangular dodecahedron]. V has 4 O at 1.73 Å [VO₄ tetrahedron, angles 106 to 116°]. O has 1 V at 1.73 Å and 2 Bi at 2.43 and 2.47 Å. The shortest Bi–V distance is 3.62 Å, Bi–Bi 3.87 Å and V–V 3.87 Å.", "Formation energy: −2.058 eV per atom, from rhombohedral Bi (space group R-3m), bcc V (space group Im-3m) and O₂ molecules.", "Magnetism: no moments survive from a start with parallel spins.", "Band gap (vdW-DF-cx): 2.11 eV, indirect, from a point near k = (0.31, 0.36, 0) to a point near k = (0.09, 0.5, 0). The least direct gap is 2.18 eV, at a point near k = (0.11, 0.46, 0). Spin–orbit coupling, which is left out, may narrow this gap. In our tests on 266 insulators with bismuth, pooled over methods from PBE and r²SCAN to hybrids and G₀W₀, it took 0.45 eV off the gap in the median, and up to 1.7. Here k is in the reciprocal axes of the conventional cell."]}, "run_times": {"this_calculation": ["The learned potential PET-OMat, first guess at the structure, which DFT may not use (12 atoms): 10 s on 4 vCPUs (AMD EPYC).", "VASP, vdW-DF-cx single point, 2 runs (12 atoms): 67 s (32 k-points, spin-polarised, light settings) and 1.8 min (128 k-points) on 16 vCPUs.", "The learned potential PET-OMat, finite-difference Hessian to precondition DFT's relaxation (12 atoms): 9 s on 4 vCPUs (AMD EPYC).", "VASP, vdW-DF-cx relaxation (12 atoms, 32 k-points, 4 steps): 2.1 min on 16 vCPUs (AMD EPYC).", "VASP, vdW-DF-cx single point with band energies (12 atoms, 75 k-points, bands at 132 k-points): 4.2 min on 16 vCPUs (AMD EPYC).", "Together these used 2.5 vCPU-hours."]}}